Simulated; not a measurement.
{"formula": "ZnCoRhO4", "space_group": "Imma", "property": "spin–orbit splittings at the band edges", "method": {"name": "r²SCAN with spin–orbit coupling", "program": "dft", "known_error": "In our tests on 11 semiconductors with no atom heavier than tellurium, r²SCAN's split-off energies were typically 5% under the measured ones (in Carrier and Wei, arXiv:cond-mat/0403409), while its gaps are usually too narrow, and its spin splittings have had only one test against measurement (Sakano et al., arXiv:1205.3005)."}, "notes": ["The bands, and so the gap, were made self-consistent with spin–orbit coupling, with no atom moved.", "The crystal has an inversion, which with time reversal keeps every level twofold, so no band's spins are split.", "Coordinates of k are in the reciprocal axes of the conventional cell.", "The remaining notes are on the crystal's structure and ground state.", "In a compound of low-spin Fe, Co or Ni without moments, the gap in r²SCAN+U can be too wide as well as too narrow."], "structure": {"cell": {"a": 5.778, "b": 5.942, "c": 8.322}, "sites": [["Zn", "4e", 0, 0.25, 0.6271], ["Co", "4c", 0.25, 0.25, 0.25], ["Rh", "4a", 0, 0, 0], ["O", "8h", 0, 0.0322, 0.2444], ["O", "8i", 0.2358, 0.25, 0.0204]], "relaxed_in": "r²SCAN+U (U = 2.3 eV on Co)", "starting_structure": "a calculated one from the Alexandria database"}, "values": {"r²SCAN_gap_without_the_coupling_eV": 0.98, "r²SCAN_gap_with_the_coupling_eV": 0.97, "valence_top_at": "zone-boundary point k = (0, 0, 1)", "conduction_bottom_at": "zone-boundary point k = (0, 0, 1)", "valence_spin_splitting_meV": 0, "valence_spin_splitting_coefficient_α_eV_Å": 0, "conduction_spin_splitting_meV": 0, "conduction_spin_splitting_coefficient_α_eV_Å": 0}, "ground_state": {"method": "r²SCAN+U", "program": "dft", "energy_above_hull_meV_per_atom": 9, "magnetic_order": "none"}, "notes_on_the_results": {"notes": ["Without the coupling, the valence edge at the zone-boundary point k = (0, 0, 1) has three levels within 374 meV. With it, the second pair of levels there lies 224 meV lower than the first, and the third 446 meV lower. The closest fit to one threefold level has a split-off energy of 228 meV. That doesn't count as a value, since levels so far apart may be unrelated, and fit by chance.", "Without the coupling, the conduction edge isn't a threefold level that lies clear of the other bands, so it gets no split-off energy."]}, "run_times": {"this_property": ["r²SCAN single point, 2 runs (14 atoms): 12 s (4×4×4 k-mesh) and 38 s (300 k-points) on 4 vCPUs (Intel Xeon).", "r²SCAN single point with band energies (14 atoms, 192 k-points, bands at 153 k-points): 8 s on 16 vCPUs (Intel Xeon).", "r²SCAN single point with band energies, 2 runs (14 atoms, 192 k-points): 31 s (bands at 21 k-points) and 32 s (bands at 19 k-points) on 4 vCPUs (Intel Xeon).", "r²SCAN+SOC single point with band energies (14 atoms, 5×5×5 k-mesh, with a search for the band edges over many further k-points): 26 s on 16 vCPUs (Intel Xeon).", "Together these used 17 vCPU-minutes."]}}